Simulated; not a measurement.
{"formula": "C16H18N4Na2O12V2", "space_group": "P-1", "property": "electric field gradients and quadrupole couplings", "method": {"name": "r²SCAN+rVV10", "program": "dft", "known_error": "In our tests on 74 crystals, 83 quadrupole couplings of various elements lay typically 10% from the measured ones, and within 25% four times in five, though small ones can be far off."}, "notes": ["The gradients are for atoms at rest. Vzz is the tensor's principal value of largest size. A coupling is the size of eQVzz/h, for the isotope's tabulated quadrupole moment Q (Stone, IAEA, INDC(NDS)-0833, 2021). A site's number counts its element's sites in the structure's order.", "Our tests had no ²H, and no ¹⁴N in a molecule. Where water or a CH₃, NH₃ or NH₄ group turns, a measured coupling is an average, and can be far smaller.", "The remaining notes are on the crystal's structure and ground state.", "The gap in r²SCAN+rVV10 is typically 20 to 30% too narrow, by our tests."], "caution": "Some of these results are doubtful; see the notes after them.", "structure": {"cell": {"a": 7.81, "b": 8.335, "c": 8.951, "alpha": 84.66, "beta": 69.42, "gamma": 79.64}, "sites": [["Na", "2i", 0.0517, 0.4075, 0.1563], ["V", "2i", 0.263, 0.7706, 0.2258], ["C", "2i", 0.0491, 0.5702, 0.4657], ["C", "2i", 0.1808, 0.8962, 0.566], ["C", "2i", 0.2679, 0.035, 0.5044], ["C", "2i", 0.2833, 0.1412, 0.6109], ["C", "2i", 0.3365, 0.0703, 0.3377], ["C", "2i", 0.3631, 0.2793, 0.5545], ["C", "2i", 0.4192, 0.2104, 0.2818], ["C", "2i", 0.4312, 0.3127, 0.3898], ["O", "2i", 0.112, 0.5933, 0.312], ["O", "2i", 0.1064, 0.1666, 0.0348], ["O", "2i", 0.175, 0.818, 0.0807], ["O", "2i", 0.2098, 0.5428, 0.9213], ["O", "2i", 0.3199, 0.9763, 0.2354], ["O", "2i", 0.4627, 0.656, 0.1595], ["N", "2i", 0.0669, 0.6659, 0.5644], ["N", "2i", 0.1616, 0.7882, 0.4785], ["H", "2i", 0.0139, 0.1578, -0.0133], ["H", "2i", 0.1231, 0.878, 0.6953], ["H", "2i", 0.163, 0.0557, 0.0496], ["H", "2i", 0.2264, 0.6431, 0.9595], ["H", "2i", 0.2317, 0.113, 0.7382], ["H", "2i", 0.3307, 0.472, 0.8918], ["H", "2i", 0.3739, 0.3601, 0.6376], ["H", "2i", 0.4715, 0.2358, 0.154], ["H", "2i", 0.4936, 0.4214, 0.345]], "relaxed_in": "r²SCAN+rVV10", "starting_structure": "a measured one from the Crystallography Open Database"}, "values": {"sites": {"Na": {"Vzz_1e21_V_per_m2": 1.3, "asymmetry": 0.57, "Vzz_axis": "at 70° to its shortest bond (to O)", "isotope": "23Na", "quadrupole_coupling_size_MHz": 3.27, "highest_NQR_line_MHz": 1.72}, "V": {"Vzz_1e21_V_per_m2": 4.3, "asymmetry": 0.94, "isotope": "51V", "quadrupole_coupling_size_MHz": 5.41, "highest_NQR_line_MHz": 1.05}, "C1": {"Vzz_1e21_V_per_m2": -2.43, "asymmetry": 0.7}, "C2": {"Vzz_1e21_V_per_m2": 3.74, "asymmetry": 0.54}, "C3": {"Vzz_1e21_V_per_m2": 1.53, "asymmetry": 0.59}, "C4": {"Vzz_1e21_V_per_m2": 3.35, "asymmetry": 0.28}, "C5": {"Vzz_1e21_V_per_m2": -3.42, "asymmetry": 0.38}, "C6": {"Vzz_1e21_V_per_m2": 2.45, "asymmetry": 0.1}, "C7": {"Vzz_1e21_V_per_m2": 2.15, "asymmetry": 0.32}, "C8": {"Vzz_1e21_V_per_m2": 3.65, "asymmetry": 0.03}, "O1": {"Vzz_1e21_V_per_m2": 12.1, "asymmetry": 0.23, "isotope": "17O", "quadrupole_coupling_size_MHz": 7.5, "highest_NQR_line_MHz": 2.23}, "O2": {"Vzz_1e21_V_per_m2": -14.0, "asymmetry": 0.83, "isotope": "17O", "quadrupole_coupling_size_MHz": 8.68, "highest_NQR_line_MHz": 2.36}, "O3": {"Vzz_1e21_V_per_m2": -3.44, "asymmetry": 0.73, "isotope": "17O", "quadrupole_coupling_size_MHz": 2.13, "highest_NQR_line_MHz": 0.59}, "O4": {"Vzz_1e21_V_per_m2": -13.2, "asymmetry": 0.84, "isotope": "17O", "quadrupole_coupling_size_MHz": 8.15, "highest_NQR_line_MHz": 2.21}, "O5": {"Vzz_1e21_V_per_m2": 12.6, "asymmetry": 0.39, "isotope": "17O", "quadrupole_coupling_size_MHz": 7.79, "highest_NQR_line_MHz": 2.27}, "O6": {"Vzz_1e21_V_per_m2": -3.15, "asymmetry": 0.43, "isotope": "17O", "quadrupole_coupling_size_MHz": 1.95, "highest_NQR_line_MHz": 0.565}, "N1": {"Vzz_1e21_V_per_m2": 7.93, "asymmetry": 0.94, "isotope": "14N", "quadrupole_coupling_size_MHz": 3.92, "highest_NQR_line_MHz": 3.87}, "N2": {"Vzz_1e21_V_per_m2": 5.52, "asymmetry": 0.94, "isotope": "14N", "quadrupole_coupling_size_MHz": 2.73, "highest_NQR_line_MHz": 2.68}, "H1": {"Vzz_1e21_V_per_m2": 3.54, "asymmetry": 0.14, "isotope": "2H", "quadrupole_coupling_size_MHz": 0.244, "highest_NQR_line_MHz": 0.192}, "H2": {"Vzz_1e21_V_per_m2": 2.6, "asymmetry": 0.07, "isotope": "2H", "quadrupole_coupling_size_MHz": 0.179, "highest_NQR_line_MHz": 0.138}, "H3": {"Vzz_1e21_V_per_m2": 4.0, "asymmetry": 0.1, "isotope": "2H", "quadrupole_coupling_size_MHz": 0.276, "highest_NQR_line_MHz": 0.214}, "H4": {"Vzz_1e21_V_per_m2": 3.56, "asymmetry": 0.12, "isotope": "2H", "quadrupole_coupling_size_MHz": 0.246, "highest_NQR_line_MHz": 0.192}, "H5": {"Vzz_1e21_V_per_m2": 2.81, "asymmetry": 0.06, "isotope": "2H", "quadrupole_coupling_size_MHz": 0.194, "highest_NQR_line_MHz": 0.149}, "H6": {"Vzz_1e21_V_per_m2": 3.39, "asymmetry": 0.11, "isotope": "2H", "quadrupole_coupling_size_MHz": 0.234, "highest_NQR_line_MHz": 0.182}, "H7": {"Vzz_1e21_V_per_m2": 2.91, "asymmetry": 0.08, "isotope": "2H", "quadrupole_coupling_size_MHz": 0.201, "highest_NQR_line_MHz": 0.155}, "H8": {"Vzz_1e21_V_per_m2": 2.82, "asymmetry": 0.07, "isotope": "2H", "quadrupole_coupling_size_MHz": 0.195, "highest_NQR_line_MHz": 0.149}, "H9": {"Vzz_1e21_V_per_m2": 2.87, "asymmetry": 0.06, "isotope": "2H", "quadrupole_coupling_size_MHz": 0.198, "highest_NQR_line_MHz": 0.152}}}, "ground_state": {"method": "r²SCAN+rVV10", "program": "dft", "energy_above_hull_meV_per_atom": 192, "magnetic_order": "none"}, "notes_on_the_results": {"notes": ["Where the asymmetry is near 1, Vzz's sign and axis say little."]}, "run_times": {"this_property": ["r²SCAN+rVV10 single point with electric field gradients (54 atoms, 80 k-points): 30 s on 16 vCPUs (AMD EPYC)."]}}